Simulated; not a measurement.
{"formula": "MgTi4Rh5", "space_group": "P4/mmm", "property": "orbital make-up of the electronic states", "method": {"name": "r²SCAN, with Löwdin's projections of the states", "program": "our DFT code", "known_error": "In our tests on 61 crystals, our DFT code and VASP agreed within 0.05 eV on a centre and 1 point on a share nine times in ten, but another choice of orbitals often changes a share by 10 to 60% of itself, and typically moves a centre by 0.1 eV, or by 0.3 for an early metal's d and 0.7 for a metal's p."}, "notes": ["Our DFT code projects the states on free atoms' orbitals, made orthogonal by Löwdin's method, and our own script averages over energy, so counts and shares are approximate.", "A shell's centre is the mean energy of the middle 80% of its filled states, over all its element's atoms, and its marks are the means around their 10% and 90% points. Its count includes its share of the bonds, so a formally empty shell has one too.", "Energies are from the Fermi level, and states are counted down to −12 eV, or −17 for Ti 3d. A shell may have gaps between its marks, so its centre is a mean and needn't be a level. Weight in a distant band can pull a mark far out, and the centre too.", "Densities of states are of both spins, and are converged to about 5%, except beside narrow peaks and in dips. Those at the Fermi level are averaged over about 0.1 eV, so beside a steep edge they take in its tail.", "The rest of the states lies in shells that aren't named, such as most elements' outer s, or in no orbital, as between the atoms. Most metals' empty p shells aren't projected on, so their neighbours' counts and shares take in part of that weight."], "structure": {"cell": {"a": 3.126, "c": 15.147}, "sites": [["Mg", "1a", 0, 0, 0], ["Ti", "2g", 0, 0, 0.1996], ["Ti", "2g", 0, 0, 0.4013], ["Rh", "1d", 0.5, 0.5, 0.5], ["Rh", "2h", 0.5, 0.5, 0.1092], ["Rh", "2h", 0.5, 0.5, 0.3026]], "relaxed_in": "r²SCAN", "starting_structure": "a calculated one from the Alexandria database"}, "values": {"filled_shells": {"Ti 3d": {"electrons_per_atom": 2.7, "centre_eV": -2.99, "lower_mark_eV": -5.0, "upper_mark_eV": -0.4}, "Rh 4d": {"electrons_per_atom": 8.4, "centre_eV": -3.51, "lower_mark_eV": -5.0, "upper_mark_eV": -1.9}}, "states_at_the_fermi_level_per_eV_per_atom": 0.86, "mean_states_per_eV_per_atom_in_ranges_from_the_fermi_level": {"−1.5 to 0 eV": 0.4, "−0.3 to 0 eV": 0.66, "0 to 0.3 eV": 1.25, "0 to 1.5 eV": 1.51}, "shares_at_the_fermi_level_percent": {"Ti 3d": 53, "Rh 4d": 36, "the rest": 12}, "states_at_the_fermi_level_per_eV_per_atom_of_its_element": {"Ti 3d": 1.13, "Rh 4d": 0.61}}, "ground_state": {"method": "r²SCAN", "program": "our DFT code", "energy_above_hull_meV_per_atom": 21, "magnetic_order": "none"}, "notes_on_the_results": {"notes": ["Within 1.5 eV of the Fermi level the density of states, per eV and atom and averaged over about 0.1 eV, is highest (1.84) at +0.35 eV. Within 1.5 eV of the Fermi level it is lowest (0.22) at −0.85 eV."]}, "run_times": {"this_property": ["Our DFT code, r²SCAN single point with density of states (10 atoms, 363 k-points, 2,205-point k-mesh for the density of states): 18 s on 16 vCPUs (AMD EPYC)."]}}